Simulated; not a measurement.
{"formula": "Hf4BiSbP2", "space_group": "P-6m2", "property": "optical response and colour of a metal", "method": {"name": "r²SCAN", "program": "dft", "known_error": "In our tests on 21 metals, its reflectance near 633 nm missed the measured one by 4 percentage points in the median, but by 19 to 28 in copper, TiN and AuAl₂, and in an earlier test by 38 in VN."}, "notes": ["The spectrum is that of independent particles, without local fields or spin–orbit coupling. The free electrons' damping isn't calculated, but taken as 0.1 eV. The transitions between bands are smeared by 0.1 eV, and their lifetimes, which would smooth peaks and dips, are left out.", "A reflectance is a flat surface's at normal incidence, and the colour is that of its mirror reflection in daylight. They and ε are means over polarisations. The film is free-standing and has that mean ε, and the sunlight is AM1.5G. The sphere is far smaller than the wavelength, and a value for a range is a mean over photon energy. The dip is the lowest clear local minimum from 390 to 750 nm, and its place is only rough.", "The lowest plasmon is taken as the first energy at which ε₁ rises through zero with an ε₂ under 2, or under 5 if that zero is sharp. The strongest peak of energy loss can lie far higher. Over 8 eV ε₁ often grazes zero, so the plasmon can be many eV wide, and another zero could have counted. Its energy hasn't been tested against measurement."], "structure": {"cell": {"a": 3.82, "c": 13.222}, "sites": [["Hf", "2g", 0, 0, 0.3543], ["Hf", "2h", "1/3", "2/3", 0.1538], ["Bi", "1a", 0, 0, 0], ["Sb", "1d", "1/3", "2/3", 0.5], ["P", "2i", "2/3", "1/3", 0.2532]], "relaxed_in": "r²SCAN", "starting_structure": "a calculated one from the Open Quantum Materials Database"}, "values": {"unscreened_plasma_energy_of_free_electrons_eV": 2.49, "least_unscreened_plasma_energy_over_polarisations_eV": 2.18, "polarisation_of_plasmon_and_onset": "across c", "lowest_plasmon_eV": 18.77, "interband_onset_eV": null, "reflectance_percent": {"450 nm": 43, "550 nm": 42, "633 nm": 46, "650 nm": 47}, "permittivity_at_633_nm": {"ε1": 3.1, "ε2": 15}, "dip_in_reflectance": {"wavelength_nm": 430, "reflectance_percent": 42}, "interband_ε2": {"0.5 eV": 54, "0.75 eV": 44, "1 eV": 33, "1.25 eV": 27, "1.5 eV": 24, "2 eV": 15, "3 eV": 15, "5 eV": 9.0}, "colour_CIELAB": {"L*": 72, "a*": 1, "b*": 0, "C*": 1}, "sunlight_absorbed_by_an_opaque_piece_percent": 48, "daylight_through_a_10_nm_film_percent": 30, "width_of_hyperbolic_range_eV": 0.0, "absorption_of_a_small_sphere_in_water_um2_per_um3": {"400 to 700 nm": 13, "700 to 1350 nm": 5.5}, "mean_interband_ε2_from_800_to_2500_nm": 35}, "ground_state": {"method": "r²SCAN", "program": "dft", "energy_above_hull_meV_per_atom": 0, "magnetic_order": "none"}, "notes_on_the_results": {"notes": ["The free electrons' plasma energy is 2.49 eV (2.6 across c and 2.2 along c). The plasmon is given for light polarised across c, where the crystal conducts best. That polarisation's ε₁ first rises through zero at 0.49 eV, but with an ε₂ of 62 that is too damped to count as a plasmon. The lowest zero that is sharp, or has little loss, is the plasmon at 18.77 eV.", "Up to 8 eV, the mean ε₂ of the transitions between bands has a local peak of 20 at 3.4 eV. For light polarised across c, the ε₂ of the transitions between bands is already over 1 at 0.3 eV, the lowest energy that is looked at, so no onset is given. A clear window, in which it stays under 1 just above the plasmon, is looked for only where the plasmon lies under 5 eV.", "The absorption of a small sphere of it in water has no strong, clear peak between 0.5 and 5 eV, but rises to 56 μm² per μm³ by 5 eV. The sphere's plasmon needs ε₁ near −3.5 and a small ε₂.", "From 5.32 eV to 5.86 eV, ε₁ is negative for one polarisation and positive for another, and that is the widest of several such stretches. But to count as hyperbolic it has to be larger in size than ε₂ in both, and no such range is 0.05 eV wide. Within that stretch it comes nearest at 5.68 eV, where ε is 1.0 + 8.7i across c and −1.3 + 10i along c."]}, "run_times": {"this_property": ["r²SCAN single point with independent-particle optics (8 atoms, 484 k-points, 141 bands, k·p interpolation between the k-points): 1.8 min on 4 vCPUs (AMD EPYC)."]}}